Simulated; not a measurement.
{"material": "GaN with B on 16.7% of the cation sites, as a (0001) film at -2% biaxial strain", "series": ["GaN with 8 X on cation sites, in a cell of 48 formula units, as a film at -2% strain: the element X changes", "Wurtzites with 8 B on cation sites, in a cell of 48 formula units, as a film at -2% strain: the host changes", "GaN with n B on cation sites, in a cell of 48 formula units, as a film at -2% strain: the number n changes", "GaN with 8 B on cation sites, in a cell of 48 formula units, as a film: the strain changes"], "method": "Plane-wave PAW DFT in our DFT code, with static nuclei, in a neutral periodic cell of 48 formula units, Ga40B8N48. Structures were searched with the learned potential PET-MAD, which also proposed the steps, and relaxed on r²SCAN+rVV10's forces at the k-point (¼, ¼, ¼). Values in r²SCAN, PBEsol and LDA are each relaxed again in that functional, on its own lattice, and HSE06's are single points on the r²SCAN+rVV10 structures. Energies, gaps and charges are taken on four k-points that include Γ, after a search for lower electronic states, which also tries spin in the main method, and in the others if the gap is narrow. A gap is between the last filled and the first empty level there, a defect's included. The smooth cutoff is centred at 570 eV, or 510 eV in HSE06. The film is a bulk cell with no surfaces, whose plane is held at this strain from the same composition's stress-free wurtzite phase (positive is tensile). Its height is free. The cations are in one fixed quasi-random arrangement. Coordinations are Hoppe's effective ones, with their weighted bond lengths. The layered structure is the wurtzite's own cell, relaxed with each column's mean buckling held at zero, so it needn't be a minimum. Two cells' levels are lined up by the mean electrostatic potential at their N atoms. There is no vibrational, surface or interface energy.", "known_errors": ["The checks against measurements give mean differences, for r²SCAN+rVV10 unless another method is named. Our marks were set beforehand. A value's is in brackets, and changes between compositions or stresses have to be within 50% of their size, with 80% going the right way.", "The lattice constant a, against AlScN and GaScN films: 0.8% off on 13 values (mark 1%); the changes are 31% off; 9 of 9 go the right way. This met our marks.", "The ratio c/a, against AlScN, AlBN, GaScN and ZnMgO films: 0.9% off on 20 values (mark 1.5%); the changes are 33% off; 12 of 12 go the right way. This met our marks.", "The HSE06 gap, against AlScN, AlBN, AlYN and ZnMgO films: 12% off on 13 values (mark 10%); the changes are 39% off; 7 of 8 go the right way. This missed our marks.", "The dopant's share past which rock salt is lower than wurtzite, against where it first appears in films: 33% off on 4 values (mark 25%). This missed our marks. It's 49% against 35 to 40% in AlScN, 37% against 58% in ZnMgO, and 19% against 30% in AlCrN.", "Other dopants weren't checked, nor the effects of vacancies or strain.", "VASP's r²SCAN+rVV10 differs by 1% on 7 energies (of 339 meV per formula unit on average).", "In undoped crystals, on 33 energies (of 350 meV per formula unit on average), the differences from the RPA are 3% for r²SCAN+rVV10, 5% for r²SCAN, 9% for PBEsol, 6% for LDA and 4% for HSE06.", "A doped cell's stress-free phases are searched twice, the second time harder. So a lower form may remain.", "Another quasi-random arrangement of the dopants changed 36 energies between phases by 5% on average, and 27 meV per formula unit at most."], "energy_over_the_wurtzite_phase_meV_per_formula_unit": {"layered hexagonal (held flat)": {"r²SCAN+rVV10": 456.7, "r²SCAN": 425.2, "PBEsol": 445.7, "LDA": 481.2, "HSE06": 427.7, "methods_agree_on_the_sign": "yes"}}, "lowest_of_these": {"r²SCAN+rVV10": "wurtzite", "r²SCAN": "wurtzite", "PBEsol": "wurtzite", "LDA": "wurtzite", "HSE06": "wurtzite"}, "changes": {"from": "GaN with B on 16.7% of the cation sites, as a (0001) film at 0% biaxial strain", "the layered hexagonal (held flat) phase's energy over the wurtzite phase's, in meV per formula unit": {"r²SCAN+rVV10": 41.2, "r²SCAN": 29.3, "PBEsol": 36.3, "LDA": 44.6, "HSE06": 27.0, "methods_agree_on_the_sign": "yes"}, "the wurtzite phase's gap, in eV": {"r²SCAN+rVV10": 0.16, "r²SCAN": 0.18, "PBEsol": 0.07, "LDA": 0.01, "HSE06": 0.18, "methods_agree_on_the_sign": "too close to tell"}, "the wurtzite phase's last filled and first empty levels, in eV": {"HSE06": [-0.05, 0.13]}}, "phases": {"wurtzite": {"search": "PET-MAD relaxed 17 starts, of which 17 kept this phase, and r²SCAN+rVV10 refined 1.", "r²SCAN+rVV10": {"a_A": 3.009, "c_A": 5.091, "c_over_a": 1.692, "mean_u": 0.3742, "least_and_most_buckling_of_a_column_A": [0.27, 0.87], "volume_per_cation_site_A3": 19.96, "by_element": {"Ga": {"coordination": 4.0, "bond_A": 1.915, "bader_charge_e": 1.67}, "B": {"coordination": 3.8, "bond_A": 1.605, "bader_charge_e": 2.24}, "N": {"coordination": 3.3, "bond_A": 1.808, "bader_charge_e": -1.76}}, "mean_stress_in_the_plane_GPa": -10.8}, "r²SCAN": {"a_A": 3.015, "c_A": 5.101}, "PBEsol": {"a_A": 3.012, "c_A": 5.097}, "LDA": {"a_A": 2.988, "c_A": 5.051}, "gap_eV": {"r²SCAN+rVV10": 2.84, "r²SCAN": 2.79, "PBEsol": 2.36, "LDA": 2.59, "HSE06": 3.74}}, "layered hexagonal (held flat)": {"r²SCAN+rVV10": {"a_A": 3.009, "c_A": 5.716, "c_over_a": 1.9, "mean_u": 0.5, "least_and_most_buckling_of_a_column_A": [0.0, 0.0], "volume_per_cation_site_A3": 22.41, "by_element": {"Ga": {"coordination": 3.2, "bond_A": 1.848, "bader_charge_e": 1.67}, "B": {"coordination": 3.0, "bond_A": 1.469, "bader_charge_e": 2.29}, "N": {"coordination": 2.5, "bond_A": 1.697, "bader_charge_e": -1.77}}, "mean_stress_in_the_plane_GPa": -14.3}, "r²SCAN": {"a_A": 3.015, "c_A": 5.877}, "PBEsol": {"a_A": 3.012, "c_A": 5.795}, "LDA": {"a_A": 2.988, "c_A": 5.663}, "gap_eV": {"r²SCAN+rVV10": 2.46, "r²SCAN": 2.46, "PBEsol": 1.98, "LDA": 2.19, "HSE06": 3.34}, "last_filled_and_first_empty_levels'_shifts_from_the_wurtzite_phase_eV": {"HSE06": [-0.25, -0.65]}}}, "r²SCAN+rVV10_structure_of_the_wurtzite_phase": {"cell_A": [[9.027, 0.0, 0.0], [0.0, 10.423, 0.0], [0.0, 0.0, 10.182]], "fractional_positions": {"Ga": "0.9978 0.9974 0.0027; 0.1688 0.2521 0.0014; 0.9956 0.1724 0.2517; 0.1680 0.4242 0.2470; 0.0065 0.9989 0.5033; 0.1745 0.2509 0.5017; 0.0003 0.1663 0.7525; 0.1802 0.4273 0.7480; 0.9938 0.4990 0.0077; 0.1780 0.7457 0.0011; 0.9969 0.6650 0.2524; 0.1750 0.9097 0.2602; 0.0031 0.5016 0.4957; 0.1838 0.7414 0.5030; 0.0051 0.6664 0.7534; 0.1784 0.9075 0.7448; 0.3403 0.9995 0.0013; 0.5003 0.2501 0.9945; 0.3361 0.1624 0.2581; 0.5026 0.4286 0.2480; 0.4902 0.2559 0.5081; 0.3348 0.1692 0.7443; 0.3417 0.5068 0.9874; 0.5022 0.7504 0.0068; 0.5018 0.9068 0.2515; 0.4901 0.7423 0.4944; 0.4958 0.9115 0.7512; 0.8287 0.2480 0.0086; 0.6630 0.1721 0.2452; 0.6550 0.0036 0.5020; 0.8303 0.2542 0.4958; 0.6591 0.1717 0.7577; 0.8261 0.4162 0.7499; 0.6667 0.4991 0.0082; 0.8239 0.7538 0.0093; 0.8231 0.9155 0.2484; 0.6569 0.5012 0.4948; 0.8279 0.7518 0.4982; 0.6561 0.6597 0.7516; 0.8257 0.9178 0.7588", "B": "0.3354 0.9970 0.5001; 0.4968 0.4280 0.7450; 0.3407 0.6574 0.2450; 0.3338 0.5011 0.4539; 0.3452 0.6582 0.7469; 0.6648 0.0005 0.9992; 0.8314 0.4246 0.2539; 0.6677 0.6591 0.2550", "N": "0.0017 0.9949 0.1919; 0.1703 0.2521 0.1901; 0.0026 0.1698 0.4378; 0.1919 0.4275 0.4397; 0.0020 0.9926 0.6913; 0.1655 0.2561 0.6867; 0.9985 0.1671 0.9407; 0.1658 0.4220 0.9394; 0.9771 0.4904 0.1991; 0.1940 0.7346 0.1951; 0.0041 0.6745 0.4386; 0.1924 0.9209 0.4507; 0.9977 0.4986 0.6829; 0.1961 0.7282 0.6929; 0.9971 0.6714 0.9445; 0.1697 0.9150 0.9342; 0.3363 0.9962 0.1861; 0.4938 0.2598 0.1832; 0.3352 0.1421 0.4478; 0.4721 0.4262 0.4366; 0.3371 0.0020 0.6624; 0.4962 0.2801 0.6964; 0.3322 0.1647 0.9308; 0.5067 0.4162 0.9153; 0.3353 0.5224 0.1820; 0.5016 0.7241 0.2022; 0.3344 0.6409 0.4110; 0.4765 0.9211 0.4437; 0.3595 0.5130 0.7063; 0.4795 0.7381 0.6878; 0.3421 0.6730 0.9105; 0.5229 0.9250 0.9449; 0.6622 0.0028 0.1641; 0.8286 0.2784 0.1976; 0.6574 0.1726 0.4336; 0.8313 0.4217 0.4143; 0.6601 0.0032 0.6872; 0.8300 0.2475 0.6838; 0.6662 0.1443 0.9481; 0.8300 0.4134 0.9358; 0.6864 0.5107 0.2043; 0.8061 0.7384 0.1991; 0.6634 0.6679 0.4140; 0.8288 0.9228 0.4358; 0.6452 0.4894 0.6863; 0.8282 0.7477 0.6875; 0.6659 0.6642 0.9369; 0.8095 0.9277 0.9498"}}, "run_times": ["one phase's search with PET-MAD, and its r²SCAN+rVV10 relaxations in our DFT code (96 atoms): 242 s on 4 vCPUs (AMD EPYC).", "one phase's search with PET-MAD, and its r²SCAN+rVV10 relaxations in our DFT code (96 atoms): 132 s on 8 vCPUs (AMD EPYC).", "one phase's r²SCAN+rVV10 relaxations in our DFT code as a clamped film, with starts and steps from PET-MAD (96 atoms): 129 s on 8 vCPUs (AMD EPYC).", "one route's r²SCAN+rVV10 relaxations and elastic bands in our DFT code, with starts and steps from PET-MAD (96 atoms): 5,176 s on 8 vCPUs (Intel Xeon).", "r²SCAN+rVV10 single points in our DFT code, with a search for lower electronic states and Bader charges (96 atoms): 144 s on 16 vCPUs (AMD EPYC).", "the phases, bands and saddle relaxed again in r²SCAN, in our DFT code, with steps from PET-MAD (96 atoms): 878 s on 8 vCPUs (AMD EPYC).", "r²SCAN single points in our DFT code, with a search for lower electronic states (96 atoms): 92 s on 16 vCPUs (AMD EPYC).", "the phases, bands and saddle relaxed again in PBEsol, in our DFT code, with steps from PET-MAD (96 atoms): 694 s on 8 vCPUs (AMD EPYC).", "PBEsol single points in our DFT code, with a search for lower electronic states (96 atoms): 67 s on 16 vCPUs (AMD EPYC).", "the phases, bands and saddle relaxed again in LDA, in our DFT code, with steps from PET-MAD (96 atoms): 1,887 s on 8 vCPUs (Intel Xeon).", "LDA single points in our DFT code, with a search for lower electronic states (96 atoms): 48 s on 16 vCPUs (AMD EPYC).", "HSE06 single points in our DFT code, with a search for lower electronic states (96 atoms): 1,628 s on 16 vCPUs (Intel Xeon)."]}